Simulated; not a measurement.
{"formula": "Na2Cu4S3", "space_group": "C2/m", "property": "point defect", "of": {"defect": "Ni on Cu's site", "site": ["Cu", "4i", 0.475, 0, 0.8676]}, "method": {"name": "r²SCAN supercell at one k-point, searched from several starting structures in PBEsol, corrected for its size, and set against HSE06's band edges", "program": "VASP 6.6.1, with our DFT code for the band edges and the permittivity, and pydefect 0.10.1 for the correction", "known_error": "Twenty-nine levels of Ti to Cu, nearly all in tetrahedral semiconductors, were 0.2 eV from measured ones on average, but both in gaps of over 3.5 eV were 0.8 too high; formation energies were 0.5 eV off for Schottky and Frenkel pairs, nearly all in halides, and a like calculation of neutral oxygen vacancies was 0.8 eV off."}, "notes": ["The remaining notes are on the crystal's structure and ground state.", "r²SCAN puts Cu's and Ag's filled d levels too high, so such a compound's gap is typically 0.6 to 1.1 eV too narrow, and can close."], "caution": "Some of these results are doubtful; see the notes after them.", "values": {"host_band_gap_eV": 0.78, "stable_charges": [0], "further_charges_may_be_stable": true, "transition_levels": [], "formation_energy_with_fermi_level_at_valence_band_top_eV": {"+1": 1.11, "0": 0.29, "-1": 1.3}, "formation_energy_with_fermi_level_in_mid_gap_eV": 0.29, "growth_for_these_energies": {"favours_the_defect": "most", "chemical_potentials_from_elements_at_0_K_eV": {"Ni": -0.22, "Cu": 0.0}, "in_equilibrium_with": ["the phases into which the crystal would decompose, in its place", "elemental Cu", "solid NaCu₅S₃ from our own calculations", "solid Na₃Cu₄S₄ from the Materials Project", "solid NiS"]}, "unpaired_electrons": {"0": 1}}, "structure": {"cell": {"a": 15.959, "b": 3.798, "c": 10.198, "beta": 107.92}, "sites": [["Na", "4i", 0.1688, 0, 0.3423], ["Na", "4i", 0.3122, 0, 0.1573], ["Cu", "4i", 0.0896, 0, 0.0079], ["Cu", "4i", 0.0863, 0, 0.5869], ["Cu", "4i", 0.475, 0, 0.8676], ["Cu", "4i", 0.4843, 0, 0.6178], ["S", "4i", 0.0282, 0, 0.7722], ["S", "4i", 0.3355, 0, 0.8859], ["S", "4i", 0.3509, 0, 0.4554]], "relaxed_in": "r²SCAN", "starting_structure": "a measured one from the Crystallography Open Database"}, "ground_state": {"method": "r²SCAN", "program": "our DFT code", "energy_above_hull_meV_per_atom": 19, "magnetic_order": "none"}, "notes_on_the_results": {"notes": ["Charges from +3 to −1 were calculated, in a supercell of 54 atoms whose images lie 9.8 Å apart. There, at one mean-value k-point, away from Γ, VASP relaxed 26 defect structures with PBEsol, and then, with r²SCAN, the best at each charge that the defect held. A relaxation stops, often at its first step in the second functional, once it is predicted to gain under 4 meV more in the first or 8 meV in the second, and that gain is counted. One that runs out of steps may have up to 50 meV left. The size correction (after Kumagai and Oba) uses a static permittivity of 10.3 to 16.0 by axis, from our DFT code's perturbation theory with r²SCAN. That functional gives this crystal a direct gap of only 0.13 eV, so the permittivity is a rough one, from a coarse k-mesh that avoids the points of high symmetry. Of three sites it is on the one that is lowest at a charge of +1, by 0.04 and 0.10 eV in PBEsol. Its other charges were started only there, and on another site its levels may differ. Of the four sites that Cu has, only three were calculated.", "Aligned by the mean electrostatic potential, HSE06's valence-band top lies 0.61 eV below r²SCAN's, and its conduction-band bottom 0.03 eV above r²SCAN's, whose gap is 0.14 eV with the supercell's settings. Unless it is said below, a deep level stays put while those edges move, so its depth changes by that edge's shift.", "The defect is neutral at every Fermi level, with no level in the gap. No negative state was found to be stable in the gap (though the crossing (0/−1) lies only 0.23 eV inside the conduction band).", "At a charge of 0, with one unpaired electron and 54% of the atoms' spin on one Ni, it has 3 S at 2.23 to 2.32 Å and 6 Cu at 2.57 to 2.75 Å, where Cu had 3 S at 2.29 to 2.40 Å and 6 Cu at 2.57 to 2.72 Å.", "These energies put the crystal 19 meV per atom above its competing phases of other formulas, which is within the functional's error, so it is taken as level with them, which narrows the chemical potentials' range or fixes them.", "Where Ni has a partly filled d or f shell, its levels are less sure, since r²SCAN misplaces such a shell. At a charge of +1 the defect misses being stable only because an empty level with a wide orbital is taken to move with the valence-band top. If that level is really the defect's own, the defect may turn positive in the gap after all.", "At a charge of +1 and −1, where it isn't stable, the last carriers may be the band's own, which only so small a cell holds near the defect. Only the nearest neighbours are listed, so longer bonds may be left out."]}, "run_times": {"this_property": ["Our DFT code, r²SCAN single point (18 atoms, 36 k-points): 15 s on 4 vCPUs (AMD EPYC).", "Our DFT code, HSE06 single point, 2 runs (18 atoms, 60 k-points): 3.0 to 3.8 min each on 16 vCPUs (AMD EPYC).", "Our DFT code, HSE06 single point with band energies (18 atoms, 60 k-points, bands at 5 k-points): 6.9 min on 16 vCPUs (AMD EPYC).", "Our DFT code, r²SCAN single point with band energies (18 atoms, 60 k-points, bands at 4 k-points): 18 s on 4 vCPUs (AMD EPYC).", "Our DFT code, r²SCAN DFPT permittivity and Born charges with their ground state (18 atoms, 36 k-points): 5.8 min on 16 vCPUs (AMD EPYC).", "Our DFT code, r²SCAN DFPT Γ-point phonons with their ground state (18 atoms, 36 k-points): 30 min on 16 vCPUs (AMD EPYC).", "pydefect, finite-size charge corrections, 25 runs: 2 to 3 s each on 4 vCPUs, summing to 64 s.", "Its runs, timed or not, include those on the perfect crystal, and any on an element, but not those behind its hull of competing phases."]}}